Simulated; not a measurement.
{"formula": "LuTaO4", "space_group": "I4_1/a", "property": "point defect", "of": {"defect": "W on Ta's site"}, "method": {"name": "HSE06 supercell at one k-point, with the atoms held where r²SCAN left them after a search in PBEsol, and corrected for its size", "program": "VASP 6.6.1, with our DFT code for the band gap and the permittivities, and pydefect 0.10.1 for the correction"}, "notes": ["Charges from +1 to −1 were calculated, in a supercell of 60 atoms whose images lie 9.7 Å apart. There, at one mean-value k-point, away from Γ, VASP relaxed twelve defect structures with PBEsol, and then, with r²SCAN, the best at each charge that the defect held. A relaxation stops, often at its first step in the second functional, once it is predicted to gain under 4 meV more in the first or 8 meV in the second, and that gain is counted. One that runs out of steps may have up to 50 meV left. The size correction (after Kumagai and Oba) uses a static permittivity of 16 to 25 by axis.", "Where W has a partly filled d or f shell, its levels are less sure, since its structures and spins come from semilocal functionals, and a hybrid too can misplace such a shell.", "Each charge's spin was chosen at a k-point that splits degenerate levels, and in PBEsol unless another came close there, so a higher one may be the true one. Only the nearest neighbours are listed, so longer bonds may be left out.", "In such a compound of Ta, HSE06's gap may be too wide as well as too narrow, and the levels' depths err with it.", "The remaining notes are on the crystal's structure and ground state.", "In a wide-gap oxide of Ti, V, Nb, Ta, Mo or W, the gap in r²SCAN is typically 0 to 15% below the measured edge of absorption, by our tests."], "values": {"host_band_gap_eV": 6.01, "stable_charges": [1, 0, -1], "transition_levels": [{"charges": "+1/0", "above_valence_band_eV": 3.87, "below_conduction_band_eV": 2.14}, {"charges": "0/-1", "above_valence_band_eV": 4.46, "below_conduction_band_eV": 1.55}]}, "structure": {"origin_choice": 2, "cell": {"a": 5.134, "c": 10.794}, "sites": [["Lu", "4a", 0, 0.25, 0.125], ["Ta", "4b", 0, 0.25, 0.625], ["O", "16f", 0.1848, 0.0007, 0.2834]], "relaxed_in": "r²SCAN", "starting_structure": "a guess, made by putting other elements into another crystal's structure, and relaxing or resizing it with learned potentials"}, "ground_state": {"method": "r²SCAN", "program": "our DFT code", "energy_above_hull_meV_per_atom": 14, "magnetic_order": "none"}, "notes_on_the_results": {"notes": ["VASP then ran HSE06 on three of the defect's structures and on the perfect cell, with the atoms held. Those are the states that were stable in r²SCAN or might become so, with any other spin that lay lowest in PBEsol but that neither of the two could hold, and the hybrid hasn't tested any other charge. The valence-band top is the perfect cell's highest level, moved by r²SCAN's step from its k-point to the true top, and the gap of 6.0 eV is HSE06's by our DFT code. These values leave out spin–orbit coupling, which narrows the ground state's gap by 0.05 eV.", "As the Fermi level rises through the gap, the defect's charge goes from +1 to 0, then −1. (+1/0) lies 3.87 eV above the valence-band top and 2.14 eV below the conduction-band bottom. (0/−1) lies 4.46 eV above the valence-band top and 1.55 eV below the conduction-band bottom.", "Counting from the valence-band top, the study from r²SCAN's energies, in the same gap, has (+1/0) at 3.98 eV; (0/−1) at 4.56 eV.", "At a charge of +1, it has 4 O at 1.81 Å, where Ta had 4 O at 1.88 Å. At a charge of 0, with one unpaired electron and 87% of the atoms' spin on one W, it has 4 O at 1.86 to 1.89 Å, where Ta had 4 O at 1.88 Å. At a charge of −1, with two unpaired electrons and 88% of the atoms' spin on one W, it has 4 O at 1.97 Å, where Ta had 4 O at 1.88 Å.", "The remaining notes are on the crystal's structure and ground state.", "The crystal lies 14 meV per atom above another structure of this formula, one from the Materials Project in space group P2/c."], "on_the_method": {"known_error": "Twenty donors' levels were 0.13 eV from measured ones on average, but the eight deeper than 0.1 eV were 0.3 off and the worst 1.2."}}, "run_times": {"this_property": ["Our DFT code, r²SCAN single point (12 atoms, 75 k-points): 9 s on 4 vCPUs (Intel Xeon).", "Our DFT code, HSE06 single point with band energies (12 atoms, 32 k-points, bands at 2 k-points): 15 s on 16 vCPUs (AMD EPYC).", "Our DFT code, r²SCAN single point with band energies (12 atoms, 128 k-points, bands at 4 k-points): 12 s on 4 vCPUs (Intel Xeon).", "Our DFT code, r²SCAN DFPT Γ-point phonons, permittivity and Born charges with their ground state (12 atoms, 75 k-points, further k-points of its own for the field's response): 17 s on 16 vCPUs (AMD EPYC).", "pydefect, finite-size charge corrections, 13 runs: 2 to 3 s each on 4 vCPUs, summing to 29 s.", "Its runs, timed or not, include those on the perfect crystal, and the semilocal search for the defect's structures."]}}